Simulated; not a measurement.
{"formula": "BaPd2Ga2Al", "space_group": "Cmcm", "property": "electric field gradients and quadrupole couplings", "method": {"name": "r²SCAN", "program": "our DFT code", "known_error": "In our tests on 74 crystals, 83 quadrupole couplings of various elements lay typically 10% from the measured ones, and within 25% four times in five, though small ones can be far off."}, "notes": ["The gradients are for atoms at rest. Vzz is the tensor's principal value of largest size. A coupling is the size of eQVzz/h, for the isotope's tabulated quadrupole moment Q (Stone, IAEA, INDC(NDS)-0833, 2021).", "The gradient at Pd is what is left of large parts that cancel. In our repeats of gradients over 0.3 × 10²¹ V/m² that passed our other checks, our DFT code's and VASP's sizes differed by over a quarter at 3 of 36 sites of Pd and 12 of 55 of Pt."], "caution": "Some of these results are doubtful; see the notes after them.", "structure": {"cell": {"a": 10.659, "b": 8.14, "c": 5.536}, "sites": [["Ba", "4c", 0, 0.1499, 0.25], ["Pd", "8e", 0.3027, 0, 0], ["Ga", "8g", 0.1917, 0.7786, 0.25], ["Al", "4c", 0, 0.5695, 0.25]], "relaxed_in": "r²SCAN", "starting_structure": "a calculated one from the Open Quantum Materials Database"}, "values": {"sites": {"Ba": {"Vzz_1e21_V_per_m2": -11.3, "asymmetry": 0.53, "isotope": "137Ba", "quadrupole_coupling_size_MHz": 64.5, "highest_NQR_line_MHz": 33.8}, "Pd": {"Vzz_1e21_V_per_m2": -5.03, "asymmetry": 0.09, "isotope": "105Pd", "quadrupole_coupling_size_MHz": 80.3, "highest_NQR_line_MHz": 24.0}, "Ga": {"Vzz_1e21_V_per_m2": -8.03, "asymmetry": 0.22, "isotope": "69Ga", "quadrupole_coupling_size_MHz": 33.2, "highest_NQR_line_MHz": 16.7}, "Al": {"Vzz_1e21_V_per_m2": -2.03, "asymmetry": 0.84, "Vzz_axis": "along a", "isotope": "27Al", "quadrupole_coupling_size_MHz": 7.2, "highest_NQR_line_MHz": 1.96}}}, "ground_state": {"method": "r²SCAN", "program": "our DFT code", "energy_above_hull_meV_per_atom": 39, "magnetic_order": "none"}, "notes_on_the_results": {"notes": ["By Löwdin's projections, Al's p orbital along the axis of Vzz holds 0.78 electrons, and the two across it 0.70 each on average. These counts move charge from anions to cations, so they compare only between sites with like neighbours, and to about 0.03 electron. In our tests an imbalance of under 0.2 electron followed the gradient poorly.", "At Ba, Pd and Ga, a coarser mesh of k-points may change the gradient by up to a quarter, or by 0.04 × 10²¹ V/m² where it is small.", "Where the asymmetry is near 1, Vzz's sign and axis say little."]}, "run_times": {"this_property": ["Our DFT code, r²SCAN single point with electric field gradients (12 atoms, 768 k-points): 18 s on 16 vCPUs (AMD EPYC).", "Our DFT code, r²SCAN single point with electric field gradients (12 atoms, 360 k-points): 36 s on 4 vCPUs (AMD EPYC).", "Our DFT code, r²SCAN single point (12 atoms, 360 k-points): 46 s on 4 vCPUs (AMD EPYC).", "Together these used 10 vCPU-minutes."]}}